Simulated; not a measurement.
{"series": "Ions by the loss of H from MH3(SiMe3), in the gas", "what_changes": "the central atom, M", "about": "These values are gathered from the members' own records, and the series may have further members that aren't given here. A pair of members is compared in the methods that have both. The methods disagree on it if two put it in opposite orders, each by more than any stated margin, and it's otherwise too close to tell if one is within that margin. Signs are counted likewise. A percentage is null where the mean size is within the margin. Agreement between methods doesn't show that they're right.", "quantities": [{"quantity": "the threshold at 0 K of dissociative attachment, with the electron on what is lost, in eV", "methods_and_checks": ["A threshold is the least energy that an electron has to bring for the parts at rest, with no barrier or resonance calculated, and a negative one means that the step gives out energy. Single points in PySCF, in a triple-zeta basis with diffuse functions (quadruple zeta for CCSD(T)), on ωB97X-D3(BJ) structures, with a shared spin–orbit shift and, unless the value is vertical, zero-point energy. A member may never have been made. Each ion has the lowest form that any start reached. Other isomers weren't searched for, and may lie lower. Thresholds of attachment aren't checked against measurements."], "members": [{"member": "e⁻ + SiH3(SiMe3) → SiH2(SiMe3) + H⁻", "ωB97M-V": 3.01, "PBE0-D3(BJ)": 2.98, "r²SCAN-D4": 2.88, "B2GP-PLYP-D3(BJ)": 3.15, "CCSD(T)": 3.02}, {"member": "e⁻ + GeH3(SiMe3) → GeH2(SiMe3) + H⁻", "ωB97M-V": 2.66, "PBE0-D3(BJ)": 2.73, "r²SCAN-D4": 2.65, "B2GP-PLYP-D3(BJ)": 2.86, "CCSD(T)": 2.74}, {"member": "e⁻ + SnH3(SiMe3) → SnH2(SiMe3) + H⁻", "ωB97M-V": 2.36, "PBE0-D3(BJ)": 2.42, "r²SCAN-D4": 2.33, "B2GP-PLYP-D3(BJ)": 2.52, "CCSD(T)": 2.4}], "agreement": {"margin": 0.05, "all methods": {"on_each_member's_sign": {"agree": 3, "disagree": 0}, "on_each_pair's_order": {"agree": 3, "disagree": 0}}, "PBE0-D3(BJ) against ωB97M-V": {"on_each_member's_sign": {"agree": 3, "disagree": 0}, "on_each_pair's_order": {"agree": 3, "disagree": 0}, "mean_difference": 0.0333, "mean_absolute_difference_as_percent_of_the_mean_size": 2.0, "mean_absolute_difference_in_changes_between_members_as_percent_of_their_mean_size": 15.4}, "r²SCAN-D4 against ωB97M-V": {"on_each_member's_sign": {"agree": 3, "disagree": 0}, "on_each_pair's_order": {"agree": 3, "disagree": 0}, "mean_difference": -0.0567, "mean_absolute_difference_as_percent_of_the_mean_size": 2.1, "mean_absolute_difference_in_changes_between_members_as_percent_of_their_mean_size": 18.5}, "B2GP-PLYP-D3(BJ) against ωB97M-V": {"on_each_member's_sign": {"agree": 3, "disagree": 0}, "on_each_pair's_order": {"agree": 3, "disagree": 0}, "mean_difference": 0.167, "mean_absolute_difference_as_percent_of_the_mean_size": 6.2, "mean_absolute_difference_in_changes_between_members_as_percent_of_their_mean_size": 9.2}, "CCSD(T) against ωB97M-V": {"on_each_member's_sign": {"agree": 3, "disagree": 0}, "on_each_pair's_order": {"agree": 3, "disagree": 0}, "mean_difference": 0.0433, "mean_absolute_difference_as_percent_of_the_mean_size": 1.6, "mean_absolute_difference_in_changes_between_members_as_percent_of_their_mean_size": 10.8}}}, {"quantity": "the threshold at 0 K of dissociative ionisation, in eV", "methods_and_checks": ["A threshold is the least energy that an electron has to bring for the parts at rest, with no barrier or resonance calculated, and a negative one means that the step gives out energy. Single points in PySCF, in a triple-zeta basis with diffuse functions (quadruple zeta for CCSD(T)), on ωB97X-D3(BJ) structures, with a shared spin–orbit shift and, unless the value is vertical, zero-point energy. A member may never have been made. Each ion has the lowest form that any start reached. Other isomers weren't searched for, and may lie lower. The check that follows covers only the members that are marked as within it. On 16 measured thresholds of dissociative ionisation (of halomethanes, three hydrides and three carbonyls), ωB97M-V is off by a mean of 0.25 eV (2.1%), which passes the limit of 3% that was set beforehand, as do its trends."], "members": [{"member": "e⁻ + SiH3(SiMe3) → SiH2(SiMe3)⁺ + H + 2 e⁻", "ωB97M-V": 10.7, "PBE0-D3(BJ)": 10.69, "r²SCAN-D4": 10.8, "B2GP-PLYP-D3(BJ)": 10.67, "CCSD(T)": 10.85}, {"member": "e⁻ + GeH3(SiMe3) → GeH2(SiMe3)⁺ + H + 2 e⁻", "ωB97M-V": 10.25, "PBE0-D3(BJ)": 10.23, "r²SCAN-D4": 10.37, "B2GP-PLYP-D3(BJ)": 10.23, "CCSD(T)": 10.44}, {"member": "e⁻ + SnH3(SiMe3) → SnH2(SiMe3)⁺ + H + 2 e⁻", "ωB97M-V": 9.7, "PBE0-D3(BJ)": 9.62, "r²SCAN-D4": 9.74, "B2GP-PLYP-D3(BJ)": 9.62, "CCSD(T)": 9.81}], "agreement": {"margin": 0.05, "all methods": {"on_each_member's_sign": {"agree": 3, "disagree": 0}, "on_each_pair's_order": {"agree": 3, "disagree": 0}}, "PBE0-D3(BJ) against ωB97M-V": {"on_each_member's_sign": {"agree": 3, "disagree": 0}, "on_each_pair's_order": {"agree": 3, "disagree": 0}, "mean_difference": -0.0367, "mean_absolute_difference_as_percent_of_the_mean_size": 0.4, "mean_absolute_difference_in_changes_between_members_as_percent_of_their_mean_size": 7.0}, "r²SCAN-D4 against ωB97M-V": {"on_each_member's_sign": {"agree": 3, "disagree": 0}, "on_each_pair's_order": {"agree": 3, "disagree": 0}, "mean_difference": 0.0867, "mean_absolute_difference_as_percent_of_the_mean_size": 0.8, "mean_absolute_difference_in_changes_between_members_as_percent_of_their_mean_size": 8.0}, "B2GP-PLYP-D3(BJ) against ωB97M-V": {"on_each_member's_sign": {"agree": 3, "disagree": 0}, "on_each_pair's_order": {"agree": 3, "disagree": 0}, "mean_difference": -0.0433, "mean_absolute_difference_as_percent_of_the_mean_size": 0.4, "mean_absolute_difference_in_changes_between_members_as_percent_of_their_mean_size": 6.0}, "CCSD(T) against ωB97M-V": {"on_each_member's_sign": {"agree": 3, "disagree": 0}, "on_each_pair's_order": {"agree": 3, "disagree": 0}, "mean_difference": 0.15, "mean_absolute_difference_as_percent_of_the_mean_size": 1.5, "mean_absolute_difference_in_changes_between_members_as_percent_of_their_mean_size": 8.0}}}, {"quantity": "the threshold at 0 K of dissociative attachment, with the electron on what remains, in eV", "methods_and_checks": ["A threshold is the least energy that an electron has to bring for the parts at rest, with no barrier or resonance calculated, and a negative one means that the step gives out energy. Single points in PySCF, in a triple-zeta basis with diffuse functions (quadruple zeta for CCSD(T)), on ωB97X-D3(BJ) structures, with a shared spin–orbit shift and, unless the value is vertical, zero-point energy. A member may never have been made. Each ion has the lowest form that any start reached. Other isomers weren't searched for, and may lie lower. Thresholds of attachment aren't checked against measurements."], "members": [{"member": "e⁻ + SiH3(SiMe3) → SiH2(SiMe3)⁻ + H", "ωB97M-V": 2.14, "PBE0-D3(BJ)": 2.1, "r²SCAN-D4": 2.12, "B2GP-PLYP-D3(BJ)": 2.21, "CCSD(T)": 2.14}, {"member": "e⁻ + GeH3(SiMe3) → GeH2(SiMe3)⁻ + H", "ωB97M-V": 1.71, "PBE0-D3(BJ)": 1.69, "r²SCAN-D4": 1.69, "B2GP-PLYP-D3(BJ)": 1.75, "CCSD(T)": 1.72}, {"member": "e⁻ + SnH3(SiMe3) → SnH2(SiMe3)⁻ + H", "ωB97M-V": 1.27, "PBE0-D3(BJ)": 1.21, "r²SCAN-D4": 1.19, "B2GP-PLYP-D3(BJ)": 1.21, "CCSD(T)": 1.2}], "agreement": {"margin": 0.05, "all methods": {"on_each_member's_sign": {"agree": 3, "disagree": 0}, "on_each_pair's_order": {"agree": 3, "disagree": 0}}, "PBE0-D3(BJ) against ωB97M-V": {"on_each_member's_sign": {"agree": 3, "disagree": 0}, "on_each_pair's_order": {"agree": 3, "disagree": 0}, "mean_difference": -0.04, "mean_absolute_difference_as_percent_of_the_mean_size": 2.3, "mean_absolute_difference_in_changes_between_members_as_percent_of_their_mean_size": 4.6}, "r²SCAN-D4 against ωB97M-V": {"on_each_member's_sign": {"agree": 3, "disagree": 0}, "on_each_pair's_order": {"agree": 3, "disagree": 0}, "mean_difference": -0.04, "mean_absolute_difference_as_percent_of_the_mean_size": 2.3, "mean_absolute_difference_in_changes_between_members_as_percent_of_their_mean_size": 6.9}, "B2GP-PLYP-D3(BJ) against ωB97M-V": {"on_each_member's_sign": {"agree": 3, "disagree": 0}, "on_each_pair's_order": {"agree": 3, "disagree": 0}, "mean_difference": 0.0167, "mean_absolute_difference_as_percent_of_the_mean_size": 3.3, "mean_absolute_difference_in_changes_between_members_as_percent_of_their_mean_size": 14.9}, "CCSD(T) against ωB97M-V": {"on_each_member's_sign": {"agree": 3, "disagree": 0}, "on_each_pair's_order": {"agree": 3, "disagree": 0}, "mean_difference": -0.02, "mean_absolute_difference_as_percent_of_the_mean_size": 1.6, "mean_absolute_difference_in_changes_between_members_as_percent_of_their_mean_size": 9.2}}}]}